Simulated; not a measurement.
{"formula": "La3Ti2N6", "space_group": "I4/mmm", "property": "orbital make-up of the electronic states", "method": {"name": "r²SCAN, with Löwdin's projections of the states", "program": "our DFT code", "known_error": "In our tests on 61 crystals, our DFT code and VASP agreed within 0.05 eV on a centre and 1 point on a share nine times in ten, but another choice of orbitals often changes a share by 10 to 60% of itself, and typically moves a centre by 0.1 eV, or by 0.3 for an early metal's d and 0.7 for a metal's p."}, "notes": ["Our DFT code projects the states on free atoms' orbitals, made orthogonal by Löwdin's method, and our own script averages over energy, so counts and shares are approximate.", "A shell's centre is the mean energy of the middle 80% of its filled states, over all its element's atoms, and its marks are the means around their 10% and 90% points. Its count includes its share of the bonds, so a formally empty shell has one too.", "What a shell has below the lowest energy that is counted, as in the 2s bands of N, O and F, is left out, so its count can be short.", "Energies are from the Fermi level, and states are counted down to −12 eV. A shell may have gaps between its marks, so its centre is a mean and needn't be a level. Weight in a distant band can pull a mark far out, and the centre too.", "Densities of states are of both spins, and are converged to about 5%, except beside narrow peaks and in dips. Those at the Fermi level are averaged over about 0.1 eV, so beside a steep edge they take in its tail.", "The rest of the states lies in shells that aren't named, such as most elements' outer s, or in no orbital, as between the atoms. Most metals' empty p shells aren't projected on, so their neighbours' counts and shares take in part of that weight.", "The d shell of La is wide enough to take in part of the neighbours' states, so its weight in the filled states and at the Fermi level can be too high.", "The f shell of La is empty in the free atom, so its count is mixed in from other states, and its weight in the filled states and at the Fermi level depends much on the projection."], "values": {"filled_shells": {"La 5d": {"electrons_per_atom": 1.3, "centre_eV": -2.33, "lower_mark_eV": -3.6, "upper_mark_eV": -1.1}, "La 4f": {"electrons_per_atom": 0.2, "centre_eV": -1.49, "lower_mark_eV": -3.1, "upper_mark_eV": -0.3}, "Ti 3d": {"electrons_per_atom": 2.2, "centre_eV": -2.57, "lower_mark_eV": -3.6, "upper_mark_eV": -1.3}, "N 2p": {"electrons_per_atom": 4.0, "centre_eV": -2.11, "lower_mark_eV": -3.5, "upper_mark_eV": -0.6}}, "states_at_the_fermi_level_per_eV_per_atom": 0.24, "mean_states_per_eV_per_atom_in_ranges_from_the_fermi_level": {"−1.5 to 0 eV": 0.49, "−0.3 to 0 eV": 0.42, "0 to 0.3 eV": 0.19, "0 to 1.5 eV": 0.075}, "shares_at_the_fermi_level_percent": {"N 2p": 82, "La 5d": 5, "La 4f": 5, "Ti 3d": 4, "the rest": 3}, "states_at_the_fermi_level_per_eV_per_atom_of_its_element": {"La 5d": 0.045, "La 4f": 0.045, "Ti 3d": 0.054, "N 2p": 0.36}}, "structure": {"cell": {"a": 3.956, "c": 20.449}, "sites": [["La", "2a", 0, 0, 0], ["La", "4e", 0, 0, 0.1822], ["Ti", "4e", 0, 0, 0.3963], ["N", "4e", 0, 0, 0.3038], ["N", "8g", 0, 0.5, 0.0839]], "relaxed_in": "r²SCAN", "starting_structure": "a calculated one, made by putting other elements into a structure from the Materials Project or the Crystallography Open Database and relaxing it with the learned potential PET-OMat"}, "ground_state": {"method": "r²SCAN", "program": "our DFT code", "energy_above_hull_meV_per_atom": 0, "magnetic_order": "none"}, "notes_on_the_results": {"notes": ["Within 1.5 eV of the Fermi level the density of states, per eV and atom and averaged over about 0.1 eV, is highest (0.84) at the lower end of that range. Within 1.5 eV of the Fermi level it is lowest (0.003) at +0.80 eV."]}, "run_times": {"this_property": ["Our DFT code, r²SCAN single point with density of states (11 atoms, 9×9×9 k-mesh, 17×17×17 k-mesh for the density of states): 28 s on 16 vCPUs (AMD EPYC)."]}}